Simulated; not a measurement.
{"series": "Ions by the loss of vinyl from PHₙ(vinyl), in the gas", "what_changes": "the number of H ligands, n", "about": "These values are gathered from the members' own records, and the series may have further members that aren't given here. A pair of members is compared in the methods that have both. The methods disagree on it if two put it in opposite orders, each by more than any stated margin, and it's otherwise too close to tell if one is within that margin. Signs are counted likewise. A percentage is null where the mean size is within the margin. Agreement between methods doesn't show that they're right.", "quantities": [{"quantity": "the threshold at 0 K of dissociative attachment, with the electron on what is lost, in eV", "methods_and_checks": ["A threshold is the least energy that an electron has to bring for the parts at rest, with no barrier or resonance calculated, and a negative one means that the step gives out energy. Single points in PySCF, in a triple-zeta basis with diffuse functions (quadruple zeta for CCSD(T)), on ωB97X-D3(BJ) structures, with a shared spin–orbit shift and, unless the value is vertical, zero-point energy. A member may never have been made. Each ion has the lowest form that any start reached. Other isomers weren't searched for, and may lie lower. Thresholds of attachment aren't checked against measurements."], "members": [{"member": "e⁻ + P(vinyl) → P + C2H3⁻", "note": "P(vinyl) has 1 further P–C contact at a bonding distance (1.87 Å).", "ωB97M-V": 3.06, "PBE0-D3(BJ)": 3.12, "r²SCAN-D4": 3.02, "B2GP-PLYP-D3(BJ)": 2.95, "CCSD(T)": 2.87}, {"member": "e⁻ + PH2(vinyl) → PH2 + C2H3⁻", "ωB97M-V": 2.77, "PBE0-D3(BJ)": 2.84, "r²SCAN-D4": 2.69, "B2GP-PLYP-D3(BJ)": 2.79, "CCSD(T)": 2.74}], "agreement": {"margin": 0.05, "all methods": {"on_each_member's_sign": {"agree": 2, "disagree": 0}, "on_each_pair's_order": {"agree": 1, "disagree": 0}}, "PBE0-D3(BJ) against ωB97M-V": {"on_each_member's_sign": {"agree": 2, "disagree": 0}, "on_each_pair's_order": {"agree": 1, "disagree": 0}, "mean_difference": 0.065, "mean_absolute_difference_as_percent_of_the_mean_size": 2.2, "mean_absolute_difference_in_changes_between_members_as_percent_of_their_mean_size": 3.4}, "r²SCAN-D4 against ωB97M-V": {"on_each_member's_sign": {"agree": 2, "disagree": 0}, "on_each_pair's_order": {"agree": 1, "disagree": 0}, "mean_difference": -0.06, "mean_absolute_difference_as_percent_of_the_mean_size": 2.1, "mean_absolute_difference_in_changes_between_members_as_percent_of_their_mean_size": 13.8}, "B2GP-PLYP-D3(BJ) against ωB97M-V": {"on_each_member's_sign": {"agree": 2, "disagree": 0}, "on_each_pair's_order": {"agree": 1, "disagree": 0}, "mean_difference": -0.045, "mean_absolute_difference_as_percent_of_the_mean_size": 2.2, "mean_absolute_difference_in_changes_between_members_as_percent_of_their_mean_size": 44.8}, "CCSD(T) against ωB97M-V": {"on_each_member's_sign": {"agree": 2, "disagree": 0}, "on_each_pair's_order": {"agree": 1, "disagree": 0}, "mean_difference": -0.11, "mean_absolute_difference_as_percent_of_the_mean_size": 3.8, "mean_absolute_difference_in_changes_between_members_as_percent_of_their_mean_size": 55.2}}}, {"quantity": "the threshold at 0 K of dissociative ionisation, in eV", "methods_and_checks": ["A threshold is the least energy that an electron has to bring for the parts at rest, with no barrier or resonance calculated, and a negative one means that the step gives out energy. Single points in PySCF, in a triple-zeta basis with diffuse functions (quadruple zeta for CCSD(T)), on ωB97X-D3(BJ) structures, with a shared spin–orbit shift and, unless the value is vertical, zero-point energy. A member may never have been made. Each ion has the lowest form that any start reached. Other isomers weren't searched for, and may lie lower. The check that follows covers only the members that are marked as within it. On 16 measured thresholds of dissociative ionisation (of halomethanes, three hydrides and three carbonyls), ωB97M-V is off by a mean of 0.25 eV (2.1%), which passes the limit of 3% that was set beforehand, as do its trends."], "members": [{"member": "e⁻ + P(vinyl) → P⁺ + C2H3 + 2 e⁻", "note": "P(vinyl) has 1 further P–C contact at a bonding distance (1.87 Å).", "ωB97M-V": 14.02, "PBE0-D3(BJ)": 14.15, "r²SCAN-D4": 14.09, "B2GP-PLYP-D3(BJ)": 13.9, "CCSD(T)": 14.02}, {"member": "e⁻ + PH2(vinyl) → PH2⁺ + C2H3 + 2 e⁻", "ωB97M-V": 13.15, "PBE0-D3(BJ)": 13.36, "r²SCAN-D4": 13.31, "B2GP-PLYP-D3(BJ)": 13.19, "CCSD(T)": 13.2}], "agreement": {"margin": 0.05, "all methods": {"on_each_member's_sign": {"agree": 2, "disagree": 0}, "on_each_pair's_order": {"agree": 1, "disagree": 0}}, "PBE0-D3(BJ) against ωB97M-V": {"on_each_member's_sign": {"agree": 2, "disagree": 0}, "on_each_pair's_order": {"agree": 1, "disagree": 0}, "mean_difference": 0.17, "mean_absolute_difference_as_percent_of_the_mean_size": 1.3, "mean_absolute_difference_in_changes_between_members_as_percent_of_their_mean_size": 9.2}, "r²SCAN-D4 against ωB97M-V": {"on_each_member's_sign": {"agree": 2, "disagree": 0}, "on_each_pair's_order": {"agree": 1, "disagree": 0}, "mean_difference": 0.115, "mean_absolute_difference_as_percent_of_the_mean_size": 0.8, "mean_absolute_difference_in_changes_between_members_as_percent_of_their_mean_size": 10.3}, "B2GP-PLYP-D3(BJ) against ωB97M-V": {"on_each_member's_sign": {"agree": 2, "disagree": 0}, "on_each_pair's_order": {"agree": 1, "disagree": 0}, "mean_difference": -0.04, "mean_absolute_difference_as_percent_of_the_mean_size": 0.6, "mean_absolute_difference_in_changes_between_members_as_percent_of_their_mean_size": 18.4}, "CCSD(T) against ωB97M-V": {"on_each_member's_sign": {"agree": 2, "disagree": 0}, "on_each_pair's_order": {"agree": 1, "disagree": 0}, "mean_difference": 0.025, "mean_absolute_difference_as_percent_of_the_mean_size": 0.2, "mean_absolute_difference_in_changes_between_members_as_percent_of_their_mean_size": 5.7}}}, {"quantity": "the threshold at 0 K of dissociative attachment, with the electron on what remains, in eV", "methods_and_checks": ["A threshold is the least energy that an electron has to bring for the parts at rest, with no barrier or resonance calculated, and a negative one means that the step gives out energy. Single points in PySCF, in a triple-zeta basis with diffuse functions (quadruple zeta for CCSD(T)), on ωB97X-D3(BJ) structures, with a shared spin–orbit shift and, unless the value is vertical, zero-point energy. A member may never have been made. Each ion has the lowest form that any start reached. Other isomers weren't searched for, and may lie lower. Thresholds of attachment aren't checked against measurements."], "members": [{"member": "e⁻ + P(vinyl) → P⁻ + C2H3", "note": "P(vinyl) has 1 further P–C contact at a bonding distance (1.87 Å).", "ωB97M-V": 2.98, "PBE0-D3(BJ)": 2.87, "r²SCAN-D4": 2.71, "B2GP-PLYP-D3(BJ)": 2.89, "CCSD(T)": 2.86}, {"member": "e⁻ + PH2(vinyl) → PH2⁻ + C2H3", "ωB97M-V": 2.25, "PBE0-D3(BJ)": 2.22, "r²SCAN-D4": 2.03, "B2GP-PLYP-D3(BJ)": 2.29, "CCSD(T)": 2.19}], "agreement": {"margin": 0.05, "all methods": {"on_each_member's_sign": {"agree": 2, "disagree": 0}, "on_each_pair's_order": {"agree": 1, "disagree": 0}}, "PBE0-D3(BJ) against ωB97M-V": {"on_each_member's_sign": {"agree": 2, "disagree": 0}, "on_each_pair's_order": {"agree": 1, "disagree": 0}, "mean_difference": -0.07, "mean_absolute_difference_as_percent_of_the_mean_size": 2.7, "mean_absolute_difference_in_changes_between_members_as_percent_of_their_mean_size": 11.0}, "r²SCAN-D4 against ωB97M-V": {"on_each_member's_sign": {"agree": 2, "disagree": 0}, "on_each_pair's_order": {"agree": 1, "disagree": 0}, "mean_difference": -0.245, "mean_absolute_difference_as_percent_of_the_mean_size": 9.4, "mean_absolute_difference_in_changes_between_members_as_percent_of_their_mean_size": 6.8}, "B2GP-PLYP-D3(BJ) against ωB97M-V": {"on_each_member's_sign": {"agree": 2, "disagree": 0}, "on_each_pair's_order": {"agree": 1, "disagree": 0}, "mean_difference": -0.025, "mean_absolute_difference_as_percent_of_the_mean_size": 2.5, "mean_absolute_difference_in_changes_between_members_as_percent_of_their_mean_size": 17.8}, "CCSD(T) against ωB97M-V": {"on_each_member's_sign": {"agree": 2, "disagree": 0}, "on_each_pair's_order": {"agree": 1, "disagree": 0}, "mean_difference": -0.09, "mean_absolute_difference_as_percent_of_the_mean_size": 3.4, "mean_absolute_difference_in_changes_between_members_as_percent_of_their_mean_size": 8.2}}}]}